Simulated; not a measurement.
{"formula": "La6As3Se2S", "space_group": "C2/m", "property": "relaxed structure and formation energy", "method": {"name": "r²SCAN+rVV10", "program": "dft"}, "notes": ["A learned potential took the relaxation's first steps, and DFT finished it. No distortion of lower symmetry was looked for, except any that an order of spins or orbitals brings, so the crystal may be unstable against one.", "The hull is built from a list of measured and predicted phases of these elements, in the same method. Most of those were relaxed by a learned potential and then loosely by DFT, which in a few left the potential's cell as it was.", "The states at the Fermi level are averaged over about 0.1 eV.", "A label such as La1 counts that element's sites, in the structure's order.", "The formation energy is relative to double hcp La, grey As, trigonal Se and orthorhombic S₈.", "Our list of phases has no other structure of this formula, so none was compared."], "values": {"formation_energy_eV_per_atom": -2.128, "energy_above_hull_meV_per_atom": 4, "cohesive_energy_eV_per_atom": 5.71, "band_gap_eV": 0.0, "states_at_fermi_level_per_eV_per_atom": 0.39, "unenhanced_sommerfeld_coefficient_mJ_per_K2_per_mol_of_atoms": 0.92, "density_g_per_cm3": 6.1, "volume_Å3_per_atom": 28.31, "magnetic_order": "none", "dimensions_of_bonding": 3, "is_polar": false, "nearest_neighbours_Å": {"La–As": 3.01, "La–S": 3.03, "La–Se": 3.08}, "neighbours": {"La1": "3 As (1 at 3.01 and 2 at 3.02 Å) and 3 Se (2 at 3.08 and 1 at 3.09 Å) [LaAs₃Se₃ octahedron]", "La2": "3 As (2 at 3.01 and 1 at 3.05 Å), 1 S at 3.03 Å and 2 Se at 3.08 Å [LaAs₃SSe₂ octahedron]", "La3": "3 As (1 at 3.03 and 2 at 3.06 Å), 2 S at 3.04 Å and 1 Se at 3.08 Å [LaAs₃S₂Se octahedron]", "As1 and As2": "6 La at 3.01 to 3.06 Å", "Se": "6 La (5 at 3.08 and 1 at 3.09 Å)", "S": "6 La (2 at 3.03 and 4 at 3.04 Å)"}, "lowest_mixture_of_other_formulas": [{"formula": "La3As2Se", "space_group": "Immm", "share_of_atoms": 0.5, "formation_energy_eV_per_atom": -2.037, "structure_is_from": "Alexandria"}, {"formula": "La2AsSe", "space_group": "R-3m", "share_of_atoms": 0.333, "formation_energy_eV_per_atom": -2.109, "structure_is_by_analogy": true}, {"formula": "LaS", "space_group": "Fm-3m", "share_of_atoms": 0.167, "formation_energy_eV_per_atom": -2.466, "structure_is_from": "the Materials Project"}], "energy_above_that_mixture_meV_per_atom": 4}, "structure": {"cell": {"a": 18.772, "b": 4.313, "c": 8.614, "beta": 103}, "sites": [["La", "4i", 0.1647, 0, 0.0879], ["La", "4i", 0.1655, 0, 0.5775], ["La", "4i", 0.4979, 0, 0.7474], ["As", "2a", 0, 0, 0], ["As", "4i", 0.3324, 0, 0.666], ["Se", "4i", 0.3337, 0, 0.1668], ["S", "2c", 0, 0, 0.5]], "relaxed_in": "r²SCAN+rVV10", "before_relaxation": {"source": "a calculated one from the Alexandria database", "space_group": "C2/m", "cell": {"a": 18.85, "b": 4.33, "c": 8.635, "beta": 103.15}, "sites": [["La", "4i", 0.1647, 0, 0.088], ["La", "4i", 0.1654, 0, 0.5774], ["La", "4i", 0.4979, 0, 0.747], ["As", "2a", 0, 0, 0], ["As", "4i", 0.3324, 0, 0.666], ["Se", "4i", 0.3337, 0, 0.1668], ["S", "2c", 0, 0, 0.5]]}}, "notes_on_the_results": {"notes": ["Through its 3 As and 3 Se, La1 shares edges with 12 La, and corners with 6 La (La–As/Se–La 178 to 180°). Through its 3 As, 2 Se and 1 S, La2 shares edges with 12 La, and corners with 6 La (La–As/S/Se–La 178 to 180°). Through its 3 As, 1 Se and 2 S, La3 shares edges with 12 La, and corners with 6 La (La–S/As/Se–La 179 to 180°).", "No lower state came from starting with parallel spins."], "on_the_method": {"known_error": "On compounds with a large volume per atom in our tests, it missed measured formation enthalpies by 0.06 eV per atom and volumes by 1.7% on average. Its competing phases and elements may have used any of our builds. Put on one zero, their energies agreed within 0.13 meV per atom in nine of ten, but about one magnetic run in fifty ended in another state."}}, "run_times": {"relaxation_and_ground_state": ["The learned potential PET-MAD, first guess at the structure, which DFT may not use (12 atoms): 10 s on 4 vCPUs (Intel Xeon).", "r²SCAN+rVV10 single point (12 atoms, 36 k-points, spin-polarised): 17 s on 4 vCPUs (AMD EPYC).", "r²SCAN+rVV10 single point, 4 runs (12 atoms): from 9 s (96 k-points, light settings) to 16 s (288 k-points) on 16 vCPUs (AMD EPYC), summing to 45 s.", "r²SCAN+rVV10 relaxation (12 atoms, 135 k-points, 4 steps): 18 s on 16 vCPUs (AMD EPYC).", "r²SCAN+rVV10 single point with band energies (12 atoms, 162 k-points, bands at 204 k-points): 26 s on 16 vCPUs (AMD EPYC).", "Together these used 26 vCPU-minutes."]}}